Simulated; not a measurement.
{"formula": "Y5Rh4Pd", "space_group": "P4/mmm", "property": "electric field gradients and quadrupole couplings", "method": {"name": "r²SCAN", "program": "our DFT code", "known_error": "In our tests on 74 crystals, 83 quadrupole couplings of various elements lay typically 10% from the measured ones, and within 25% four times in five, though small ones can be far off."}, "notes": ["The gradients are for atoms at rest. Vzz is the tensor's principal value of largest size. A coupling is the size of eQVzz/h, for the isotope's tabulated quadrupole moment Q (Stone, IAEA, INDC(NDS)-0833, 2021). A site's number counts its element's sites in the structure's order.", "The gradient at Pd is what is left of large parts that cancel. In our repeats of gradients over 0.3 × 10²¹ V/m² that passed our other checks, our DFT code's and VASP's sizes differed by over a quarter at 3 of 36 sites of Pd and 12 of 55 of Pt."], "caution": "Some of these results are doubtful; see the notes after them.", "structure": {"cell": {"a": 3.407, "c": 17.424}, "sites": [["Y", "1a", 0, 0, 0], ["Y", "2g", 0, 0, 0.1981], ["Y", "2g", 0, 0, 0.3957], ["Rh", "2h", 0.5, 0.5, 0.0992], ["Rh", "2h", 0.5, 0.5, 0.2982], ["Pd", "1d", 0.5, 0.5, 0.5]], "relaxed_in": "r²SCAN", "starting_structure": "a calculated one from the Alexandria database"}, "values": {"sites": {"Y1": {"Vzz_1e21_V_per_m2": -1.5, "asymmetry": 0.0}, "Y2": {"Vzz_1e21_V_per_m2": -1.55, "asymmetry": 0.0}, "Y3": {"Vzz_1e21_V_per_m2": -1.14, "asymmetry": 0.0}, "Rh1": {"Vzz_1e21_V_per_m2": 1.05, "asymmetry": 0.0}, "Rh2": {"Vzz_1e21_V_per_m2": 0.96, "asymmetry": 0.0}, "Pd": {"Vzz_1e21_V_per_m2": -0.45, "asymmetry": 0.0, "Vzz_axis": "along c", "isotope": "105Pd", "quadrupole_coupling_size_MHz": 7.2, "highest_NQR_line_MHz": 2.16}}}, "ground_state": {"method": "r²SCAN", "program": "our DFT code", "energy_above_hull_meV_per_atom": 7, "magnetic_order": "none"}, "notes_on_the_results": {"notes": ["At Pd, a coarser mesh of k-points changes the gradient by 6%.", "By Löwdin's projections, Pd's d orbitals hold 9.34 electrons, and dxy + dx²−y² − (dxz + dyz)/2 − dz² is +0.01, with z along the axis of Vzz. These counts move charge from anions to cations, so they compare only between sites with like neighbours, and to about 0.03 electron. A positive imbalance makes Vzz more positive, but uneven p orbitals, which aren't counted, often outweigh it.", "At Y1, Y2, Y3, Rh1 and Rh2, a coarser mesh of k-points may change the gradient by up to a quarter, or by 0.04 × 10²¹ V/m² where it is small."]}, "run_times": {"this_property": ["Our DFT code, r²SCAN single point with electric field gradients, 2 runs (10 atoms): 10 s (1,014 k-points) and 17 s (1,944 k-points) on 16 vCPUs (AMD EPYC).", "Our DFT code, r²SCAN single point (10 atoms, 400 k-points): 29 s on 4 vCPUs (AMD EPYC).", "Together these used 9.1 vCPU-minutes."]}}